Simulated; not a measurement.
{"formula": "BaSiSe3", "space_group": "C2/m", "property": "dielectric response", "method": {"name": "r²SCAN perturbation theory for the field, and r²SCAN+rVV10 finite displacements for the vibrations, at 0 K", "program": "dft", "known_error": "In our tests against measurements, in r²SCAN, electronic permittivities of main-group and closed-shell compounds were typically 4% too high (65 crystals), and static ones under 20 were 4% off (85, mostly measured at room temperature)."}, "notes": ["The indices and the reflectance, at normal incidence, hold well below the gap and above the vibrations, and the polarisability is by Clausius and Mossotti's relation. A single permittivity is a mean over directions, and the single index and the reflectance follow from the mean electronic permittivity. The principal indices are listed lowest first, and the birefringence is their spread.", "Tensors have x along a and y in the plane of a and b, and a Born tensor is that of the atom at its site's listed position, with a row for each direction of the field. An element's sites are numbered in the structure's order.", "The listed frequencies are harmonic, at Γ and transverse, with each degenerate set given once. Stability away from Γ wasn't calculated.", "The remaining notes are on the crystal's structure and ground state.", "The gap in r²SCAN+rVV10 is typically 20 to 30% too narrow, by our tests."], "values": {"static_permittivity": 14.2, "electronic_permittivity": 5.53, "ionic_permittivity": 8.67, "refractive_index": 2.35, "principal_refractive_indices": [2.223, 2.394, 2.429], "birefringence": 0.206, "reflectance_below_the_gap": 0.162, "electronic_polarisability_Å3_per_formula_unit": 20.3, "static_permittivity_tensor": [[20.1, 0, 0.3], [0, 13.8, 0], [0.3, 0, 8.71]], "electronic_permittivity_tensor": [[5.56, 0, 0.33], [0, 5.9, 0], [0.33, 0, 5.12]], "born_charges_e": [{"site": "Ba", "mean": 2.89, "tensor": [[2.77, 0, 0.08], [0, 3.01, 0], [-0.04, 0, 2.9]]}, {"site": "Si", "mean": 2.42, "tensor": [[2.2, 0, 0.77], [0, 3.45, 0], [0.83, 0, 1.61]]}, {"site": "Se1", "mean": -1.41, "tensor": [[-1.3, 0, 0.46], [0, -2.05, 0], [0.28, 0, -0.87]]}, {"site": "Se2", "mean": -1.95, "tensor": [[-1.83, 0.4, -0.66], [0.47, -2.21, 0.52], [-0.54, 0.37, -1.82]]}], "infrared_active_frequencies_cm-1": [44, 76, 77, 88, 94, 119, 120, 148, 231, 405, 425, 472], "permittivity_that_each_adds": [4.21, 1.79, 0.58, 0.61, 0.25, 0.18, 0.4, 0.0, 0.0, 0.39, 0.04, 0.21], "other_optical_frequencies_cm-1": [39, 51, 57, 70, 84, 93, 106, 124, 130, 141, 174, 242, 320, 464, 467], "highest_polar_longitudinal_frequency_cm-1": 498}, "structure": {"cell": {"a": 11.265, "b": 9.423, "c": 5.338, "beta": 92.54}, "sites": [["Ba", "4i", 0.1806, 0, 0.7527], ["Si", "4g", 0, 0.336, 0], ["Se", "4i", 0.3928, 0, 0.2218], ["Se", "8j", 0.1241, 0.2076, 0.241]], "relaxed_in": "r²SCAN+rVV10", "starting_structure": "a calculated one from the Alexandria database"}, "ground_state": {"method": "r²SCAN+rVV10", "program": "dft", "energy_above_hull_meV_per_atom": 22, "magnetic_order": "none"}, "notes_on_the_results": {"notes": ["Of the 8.67 that the ions add to the mean permittivity, 4.21 comes from the vibration at 44 cm⁻¹ (kinetic energy 59% Se and 40% Ba) and 1.79 from that at 76 cm⁻¹ (52% Se and 47% Ba). The polar vibrations' mean frequency, weighted by what each adds and taken over inverse squares, is 57 cm⁻¹.", "The lowest optical vibration's kinetic energy is 95% Se, and the highest one's 83% Si and 17% Se.", "The structure's symmetry forbids piezoelectricity."]}, "run_times": {"this_property": ["r²SCAN+rVV10 finite-difference Γ-point phonons with their ground state (10 atoms, 54 k-points): 64 s on 16 vCPUs (AMD EPYC).", "r²SCAN DFPT permittivity and Born charges with their ground state (10 atoms, 54 k-points, 128-point k-mesh for the density and further k-points of its own for the field's response): 51 s on 16 vCPUs (AMD EPYC).", "Together these used 31 vCPU-minutes."]}}